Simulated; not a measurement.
{"formula": "MgZnTe2", "space_group": "P-4m2", "property": "point defect", "of": {"defect": "Te vacancy"}, "method": {"name": "r²SCAN+rVV10 supercell at one k-point, searched from several starting structures in PBEsol, corrected for its size, and set against HSE06's band edges", "program": "VASP 6.6.1, with our DFT code for the band edges and the permittivity, and pydefect 0.10.1 for the correction", "known_error": "Seven anion vacancies' levels were 0.6 eV from measured ones on average; formation energies were 0.5 eV off for Schottky and Frenkel pairs, nearly all in halides, and a like calculation of neutral oxygen vacancies was 0.8 eV off."}, "notes": ["Charges from +2 to −4 were calculated, in a supercell of 48 atoms whose images lie 11.7 Å apart. There, at one mean-value k-point, away from Γ, VASP relaxed 19 defect structures with PBEsol, and then, with r²SCAN+rVV10, the best at each charge that the defect held. A relaxation stops, often at its first step in the second functional, once it is predicted to gain under 4 meV more in the first or 8 meV in the second, and that gain is counted. One that runs out of steps may have up to 50 meV left. The size correction (after Kumagai and Oba) uses a static permittivity of 8.6 to 8.8 by axis.", "The remaining notes are on the crystal's structure and ground state.", "The gap in r²SCAN+rVV10 is typically 20 to 30% too narrow, by our tests.", "With spin–orbit coupling a gap in r²SCAN+rVV10 is usually too narrow, so it needn't be nearer the real one than the gap without."], "caution": "Some of these results are doubtful; see the notes after them.", "structure": {"cell": {"a": 4.409, "c": 6.319}, "sites": [["Mg", "1a", 0, 0, 0], ["Zn", "1c", 0.5, 0.5, 0.5], ["Te", "2g", 0, 0.5, 0.2651]], "relaxed_in": "r²SCAN+rVV10", "starting_structure": "a calculated one, made by putting other elements into a structure from the Materials Project or the Crystallography Open Database and relaxing it with the learned potential PET-OMat"}, "values": {"host_band_gap_eV": 2.54, "stable_charges": [2, 0, -2], "further_charges_may_be_stable": true, "transition_levels": [{"charges": "+2/0", "above_valence_band_eV": 1.16, "below_conduction_band_eV": 1.38}, {"charges": "0/-2", "above_valence_band_eV": 2.14, "below_conduction_band_eV": 0.41}], "formation_energy_with_fermi_level_at_valence_band_top_eV": {"+2": 0.17, "+1": 1.45, "0": 2.49, "-1": 4.7, "-2": 6.77, "-3": 9.95}, "formation_energy_with_fermi_level_in_mid_gap_eV": 2.49, "growth_for_these_energies": {"favours_the_defect": "most", "chemical_potentials_from_elements_at_0_K_eV": {"Te": -1.07}, "in_equilibrium_with": ["the phases into which the crystal would decompose, in its place", "elemental Zn", "solid ZnTe from the Materials Project"]}, "opposite_growth": {"chemical_potentials_from_elements_at_0_K_eV": {"Te": -0.09}, "in_equilibrium_with": ["the phases into which the crystal would decompose, in its place", "solid MgTe from the Materials Project", "solid MgTe₂ from the Materials Project"], "adds_to_formation_energy_eV": 0.98}, "capture_of_a_carrier": {"charge_before": 1, "captures": "hole", "zero_phonon_line_eV": 1.28, "relaxation_energy_eV": 1.14, "mean_phonon_energy_meV": 18, "huang_rhys_factor": 64.2, "classical_barrier_to_nonradiative_capture_eV": 0.0, "emission_peak_if_radiative_eV": null, "emission_width_at_300_K_eV": null}}, "ground_state": {"method": "r²SCAN+rVV10", "program": "our DFT code", "energy_above_hull_meV_per_atom": 21, "magnetic_order": "none"}, "notes_on_the_results": {"notes": ["Aligned by the mean electrostatic potential, HSE06's valence-band top lies 0.27 eV below r²SCAN+rVV10's, and its conduction-band bottom 0.17 eV above r²SCAN+rVV10's, whose gap is 2.11 eV with the supercell's settings. These values leave out spin–orbit coupling, which narrows the ground state's gap by 0.26 eV. Unless it is said below, a deep level stays put while those edges move, so its depth changes by that edge's shift.", "The level (+2/0) takes more than one electron at once (negative U), and there the charge +1 lies 0.12 eV higher. The level (0/−2) takes more than one electron at once, but there the charge −1 lies 0.07 eV higher, so near that a negative U isn't shown.", "At a charge of +2, its 2 nearest Zn (at first 2.66 Å away) move about 0.7 Å outwards, and its 2 nearest Mg (at first 2.77 Å away) move about 0.6 Å outwards. At a charge of 0, its 2 nearest Zn (at first 2.66 Å away) move by up to 0.7 Å outwards and 0.8 Å inwards, and its 2 nearest Mg (at first 2.77 Å away) move about 0.5 Å inwards. At a charge of −2, its 2 nearest Zn (at first 2.66 Å away) move about 0.65 Å inwards, and its 2 nearest Mg (at first 2.77 Å away) move about 0.9 Å inwards.", "These energies put the crystal 21 meV per atom above its competing phases of other formulas, which is within the functional's error, so it is taken as level with them, which narrows the chemical potentials' range or fixes them.", "At a charge of +1 the defect can capture a hole from the valence-band top, which frees 1.28 eV. The atoms then move, by 7.4 amu^½ Å in mass-weighted distance, and give 1.14 eV to phonons, so the emission peaks at 0.14 eV. Of that relaxation, 0.14 eV is the correction for the cell's size, mostly for the ions' polarisation beyond it. The motion and its forces are only those within the cell. By the forces that set off that motion, the phonons' mean energy is 18 meV, and so the Huang–Rhys factor is 64. That makes the band 0.33 eV wide at half its height in the cold, and 0.58 eV at 300 K. The two states' parabolas cross 0.00 eV up, which is the classical barrier to capture without light. Any error in HSE06's gap passes into these energies. This capture is at the level (+2/+1), 1.28 eV above the valence-band top and 1.26 eV below the conduction-band bottom. That isn't among the levels above, since the state at a charge of +1 misses being stable by 0.12 eV where it comes nearest. In that state, with one unpaired electron and 40% of the atoms' spin on two Mg, its 2 nearest Zn (at first 2.66 Å away) move about 0.65 Å outwards, and its 2 nearest Mg (at first 2.77 Å away) move about 0.25 Å inwards. Stiff modes rule the phonons' mean energy, so the Huang–Rhys factor is a lower bound. By these energies so much of what the capture frees goes to phonons that it would hardly give light, so its peak and width are only for information. In our tests in GaN, this method's emission peaks were 0.15 to 0.9 eV too low.", "With the Fermi level at the valence-band top, the formation energy is 13.51 eV at a charge of −4. By these runs that charge is never stable, and in a larger cell the defect may not keep it.", "The size correction reaches 2.2 eV, so the energy at a charge of −3 is less sure. HSE06 often makes so wide a gap too narrow, by a few tenths of an eV or, in the widest, by over 2 eV, so levels may lie further from one edge or both than is given, and one just inside the true gap may be missed. The edges' error also passes into the formation energies of charged states, and of those with a shallow or localised carrier.", "The remaining notes are on the crystal's structure and ground state.", "Another structure of this formula, one from Alexandria in space group I-42d, lies 6 meV per atom below the crystal."]}, "run_times": {"this_property": ["Our DFT code, r²SCAN single point, 2 runs (4 atoms): 5 s (72 k-points) and 7 s (294 k-points) on 4 vCPUs (AMD EPYC).", "Our DFT code, r²SCAN single point with band energies, 2 runs (4 atoms, 72 k-points): 5 s (bands at 10 k-points) and 9 s (bands at 63 k-points) on 4 vCPUs (AMD EPYC).", "Our DFT code, HSE06 single point with band energies (4 atoms, 72 k-points, bands at 2 k-points): 29 s on 16 vCPUs (AMD EPYC).", "Our DFT code, r²SCAN single point with band energies (4 atoms, 245 k-points, bands at 4 k-points): 4 s on 4 vCPUs (Intel Xeon 6975P-C).", "Our DFT code, r²SCAN DFPT Γ-point phonons, permittivity and Born charges with their ground state (4 atoms, 108 k-points, 256-point k-mesh for the density and further k-points of its own for the field's response): 42 s on 4 vCPUs (Intel Xeon 6975P-C).", "pydefect, finite-size charge corrections, 24 runs: 1 to 4 s each on 4 vCPUs (AMD EPYC), summing to 59 s.", "Its runs, timed or not, include those on the perfect crystal, and any on an element, but not those behind its hull of competing phases."]}}